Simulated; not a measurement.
{"formula": "BaZrF6", "space_group": "P2_1/c", "property": "refractive index and optical absorption", "method": {"name": "r²SCAN by independent particles, moved to HSE06's gap, without excitons, local fields, phonons or spin–orbit coupling", "program": "dft", "known_error": "In our tests on 54 crystals with direct gaps over 1.2 eV, it missed the refractive index measured below the gap by 3% on average, while Abbe numbers were about a quarter too high, and absorption near the edge was often only half the measured."}, "notes": ["The onsets rest on HSE06's gap, which is too narrow in such halides, and leave out excitons, which lower a real edge and so take back part of that error. In our tests on five, that gap lay from 1.5 eV under the measured edge of absorption to 0.3 above it.", "Coordinates of k are in the reciprocal axes of the conventional cell.", "The remaining notes are on the crystal's structure and ground state.", "The gap of a halide in r²SCAN is typically 25 to 35% too narrow, by our tests."], "structure": {"cell": {"a": 6.527, "b": 9.502, "c": 9.199, "beta": 127.25}, "sites": [["Ba", "4e", 0.0892, 0.181, 0.3618], ["Zr", "4e", 0.3802, 0.5362, 0.6355], ["F", "4e", 0.0485, 0.0316, 0.8855], ["F", "4e", 0.1803, 0.719, 0.5302], ["F", "4e", 0.228, 0.04, 0.6777], ["F", "4e", 0.3371, 0.1551, 0.2106], ["F", "4e", 0.426, 0.6041, 0.8595], ["F", "4e", 0.483, 0.6234, 0.4707]], "relaxed_in": "r²SCAN", "starting_structure": "a measured one from the Crystallography Open Database"}, "values": {"refractive_index_at_long_wavelengths": 1.57, "electronic_permittivity": 2.46, "refractive_index_at_589_nm": 1.58, "refractive_index_at_589_nm_by_polarisation": {"at 7° from a": 1.57, "along b": 1.58, "nearly perpendicular to the ab plane": 1.59}, "birefringence_at_long_wavelengths": 0.022, "birefringence_at_589_nm": 0.023, "abbe_number": 86, "onset_of_direct_absorption_at_1_per_μm_eV": 8.93, "onset_above_band_gap_eV": 0.14, "onset_of_direct_absorption_at_10_per_μm_eV": 9.11, "direct_absorption_at_589_nm_per_μm": 0, "efficiency_of_an_ideal_solar_cell_0.5_μm_thick_by_direct_absorption_percent": 0.0}, "ground_state": {"method": "r²SCAN", "program": "dft", "energy_above_hull_meV_per_atom": 0, "magnetic_order": "none"}, "notes_on_the_results": {"notes": ["Every transition is moved up by 1.54 eV, which makes the least direct gap 8.82 eV, as in HSE06. The band gap in HSE06 is 8.79 eV, and without phonons nothing is absorbed between the two.", "The transition across r²SCAN's least direct gap, at the zone-boundary point k = (0.5, 0, 0), is forbidden or nearly so: its Kane energy 2|p|²/m is under 0.01 eV. The first transition at that point whose mean Kane energy is 1 eV or more lies 0.63 eV higher.", "The polarisations' onsets lie close together: their spread, from where one reaches 1 per μm to where all do, is 0.04 eV.", "Up to 16 eV, the mean ε₂, smoothed, has peaks of 2.3 at 10.1 eV, 4.1 at 12.7 eV and 1.2 at 15.5 eV."]}, "run_times": {"this_property": ["HSE06 single point with band energies (32 atoms, 12 k-points, bands at 2 k-points): 27 s on 16 vCPUs (AMD EPYC).", "r²SCAN single point with independent-particle optics, 2 runs (32 atoms, 36 k-points): 17 s (1 k-point for the optics, 112 empty bands) and 5.5 min (150 empty bands) on 16 vCPUs (AMD EPYC).", "Together these used 99 vCPU-minutes."]}}